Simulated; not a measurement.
{"formula": "SrPd2Ge", "space_group": "Pnma", "property": "relaxed structure and formation energy", "method": {"name": "r²SCAN", "program": "dft", "known_error": "On alloys and other crystals with few anions or none in our tests, it missed measured formation enthalpies by 0.05 eV per atom and volumes by 1.5% on average. Its competing phases and elements may have used any of our builds. Put on one zero, their energies agreed within 0.13 meV per atom in nine of ten, but about one magnetic run in fifty ended in another state."}, "notes": ["A learned potential took the relaxation's first steps, and DFT finished it. No distortion of lower symmetry was looked for, except any that an order of spins or orbitals brings, so the crystal may be unstable against one.", "The hull is built from a list of measured and predicted phases of these elements, in the same method. Most of those were relaxed by a learned potential and then loosely by DFT, which in a few left the potential's cell as it was.", "In our tests the cohesive energies of 22 transition metals missed by 0.4 eV per atom on average, and a compound carries its elements' errors in proportion.", "The states at the Fermi level are averaged over about 0.1 eV.", "The formation energy is relative to fcc Sr (ferromagnetic in r²SCAN, unlike the real metal; the moments lower that metal by about 8 meV per Sr atom), fcc Pd (ferromagnetic in r²SCAN, unlike the real metal; the moments lower that metal by about 10 meV per Pd atom) and diamond Ge."], "structure": {"cell": {"a": 7.739, "b": 6.986, "c": 5.914}, "sites": [["Sr", "4c", 0.023, 0.25, 0.1377], ["Pd", "8d", 0.1639, 0.0558, 0.5968], ["Ge", "4c", 0.3689, 0.25, 0.86]], "relaxed_in": "r²SCAN", "before_relaxation": {"source": "a calculated one from the Alexandria database", "space_group": "Pnma", "cell": {"a": 7.781, "b": 7.097, "c": 5.908}, "sites": [["Sr", "4c", 0.0232, 0.25, 0.1348], ["Pd", "8d", 0.1665, 0.0554, 0.5975], ["Ge", "4c", 0.3716, 0.25, 0.8629]]}}, "values": {"formation_energy_eV_per_atom": -0.728, "energy_above_hull_meV_per_atom": 6, "cohesive_energy_eV_per_atom": 4.2, "band_gap_eV": 0.0, "states_at_fermi_level_per_eV_per_atom": 0.39, "unenhanced_sommerfeld_coefficient_mJ_per_K2_per_mol_of_atoms": 0.93, "density_g_per_cm3": 7.75, "volume_Å3_per_atom": 19.99, "magnetic_order": "none", "dimensions_of_bonding": 3, "is_polar": false, "nearest_neighbours_Å": {"Pd–Ge": 2.57, "Sr–Pd": 3.02}, "neighbours": {"Sr": "10 Pd at 3.02 to 3.64 Å, 3 Ge (1 at 3.14, 1 at 3.18 and 1 at 3.20 Å) and 2 Sr at 3.87 Å [2 more Ge at 3.83 Å]", "Pd": "3 Ge (1 at 2.57, 1 at 2.60 and 1 at 2.67 Å), 4 Pd (1 at 2.71, 1 at 2.89 and 2 at 3.34 Å) and 4 Sr at 3.02 to 3.39 Å", "Ge": "6 Pd (2 at 2.57, 2 at 2.60 and 2 at 2.67 Å) and 3 Sr (1 at 3.14, 1 at 3.18 and 1 at 3.20 Å) [2 more Sr at 3.83 Å]"}, "lowest_mixture_of_other_formulas": [{"formula": "SrPd3Ge", "space_group": "I4_1md", "share_of_atoms": 0.625, "formation_energy_eV_per_atom": -0.696, "structure_is_by_analogy": true}, {"formula": "SrPdGe", "space_group": "P2_1/c", "share_of_atoms": 0.375, "formation_energy_eV_per_atom": -0.797, "structure_is_from": "Alexandria"}], "energy_above_that_mixture_meV_per_atom": 6}, "notes_on_the_results": {"notes": ["Another structure of this formula, one built by analogy with a form of SrNi₂Ge, in space group P6_3/mmc, lies 36 meV per atom above the crystal.", "The relaxed crystal is itself among the listed phases, one from Alexandria.", "No lower state came from starting with parallel spins."]}, "run_times": {"relaxation_and_ground_state": ["The learned potential PET-MAD, first guess at the structure, which DFT may not use (16 atoms): 14 s on 4 vCPUs (AMD EPYC).", "r²SCAN single point, 2 runs (16 atoms): 15 s (120 k-points, light settings) and 17 s (36 k-points, spin-polarised) on 4 vCPUs (AMD EPYC).", "r²SCAN single point, 3 runs (16 atoms): from 11 s (120 k-points, spin-polarised, light settings) to 16 s (300 k-points) on 16 vCPUs (AMD EPYC), summing to 40 s.", "r²SCAN relaxation (16 atoms, 120 k-points, 5 steps): 17 s on 16 vCPUs (AMD EPYC).", "r²SCAN single point with band energies (16 atoms, 160 k-points, bands at 148 k-points): 28 s on 16 vCPUs (AMD EPYC).", "Together these used 26 vCPU-minutes."]}}